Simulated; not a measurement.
{"formula": "Ti5Te4", "space_group": "I4/m", "property": "surface energy and work function", "of": {"face": "(1 1 0)", "termination": "Te, with Ti at 0.43 Å beneath it as cut"}, "method": {"name": "r²SCAN on a slab", "program": "dft", "known_error": "In our r²SCAN tests on four faces of Fe and Ni, work functions were 0.25 to 1.0 eV too low, and Fe's mean surface energy matched measurement; other magnets' are untested."}, "notes": ["The slab was started in the crystal's magnetic order, and no other was tried at the face.", "The surface stress is rough: in our test on one face of a metal, it went from 0.8 to 1.9 N/m with the mesh and the thickness.", "The moments are sizes, for each element's outermost atoms, however deep those lie. Each is within a sphere whose radius is about 0.4 of its atom's shortest bond, so a change in that bond at the face changes the value by that alone.", "The cut breaks 6.9 Ti–Te (2.89 Å) bonds per nm², for the two new faces together.", "The slab is bare and stoichiometric. A learned potential (PET-OMat) chose its cut and starting positions, from which r²SCAN relaxed it. A reconstruction may have been missed, and no other thickness was tried.", "The values leave out spin–orbit coupling."], "caution": "Some of these results are doubtful; see the notes after them.", "values": {"surface_energy_J_per_m2": 0.31, "work_function_eV": 3.99, "tensile_surface_stress_averaged_over_directions_N_per_m": -0.1, "outer_atoms_move_out_from_slab_middle_A": {"Te": 0.03}, "moment_within_spheres_of_topmost_atoms_μB": {"Ti": 1.23}, "their_moment_within_spheres_in_the_crystal_μB": {"Ti": 1.18}}, "structure": {"cell": {"a": 10.304, "c": 3.928}, "sites": [["Ti", "2a", 0, 0, 0], ["Ti", "8h", 0.3184, 0.3927, 0], ["Te", "8h", 0.0684, 0.2723, 0]], "relaxed_in": "r²SCAN", "starting_structure": "a measured one from the Crystallography Open Database", "slab": {"atoms": 36, "thickness_A": 14.5, "surface_cell": {"a": 7.86, "b": 7.59, "gamma": 75.2}}}, "ground_state": {"method": "r²SCAN", "program": "dft", "energy_above_hull_meV_per_atom": 0, "magnetic_order": "antiferromagnetic"}, "notes_on_the_results": {"notes": ["The atoms of so soft a crystal can stay where the learned potential left them, with forces under the limit, so the outer atoms' moves are unsure.", "The remaining notes are on the crystal's structure and ground state.", "Its volume ends 7% larger than in the measured structure from which it began, which is beyond the usual error.", "Only some starts reach its moments, and DFT often gives such a metal moments that the real one lacks, so this one's may not be real.", "In its magnetic order, a distortion strains the crystal by up to 1.6% and shifts atoms by up to 0.07 Å, which is averaged out in the structure that is given."]}, "run_times": {"this_property": ["The learned potential PET-OMat, first guess at the structure, which DFT may not use (18 atoms): 13 s on 4 vCPUs (Intel Xeon).", "The learned potential PET-OMat, screening and relaxations of candidate slabs, 3 runs (at most 96 atoms): from 25 s (1 face) to 2.9 min (13 faces) on 16 vCPUs, summing to 4.5 min.", "r²SCAN relaxation in a fixed cell, 2 runs (spin-polarised, cell with vacuum): 10 min (36 atoms, 25 k-points, 7 steps) and 1.7 h (54 atoms, 20 k-points, 11 steps) on 16 vCPUs (AMD EPYC).", "r²SCAN relaxation in a fixed cell (72 atoms, 15 k-points, spin-polarised, cell with vacuum, 7 steps): 66 min on 32 vCPUs (Intel Xeon).", "r²SCAN single point, 4 runs (spin-polarised): from 2.4 min (18 atoms, 455 k-points) to 44 min (18 atoms, 588 k-points) on 16 vCPUs, summing to 77 min.", "r²SCAN single point, 2 runs (spin-polarised, cell with vacuum): 7.5 min (54 atoms, 35 k-points) and 3.3 h (72 atoms, 28 k-points) on 32 vCPUs.", "Together these used 197 vCPU-hours.", "These runs were for 3 cuts of its faces together."]}}